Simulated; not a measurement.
{"formula": "AgPuCl6", "space_group": "R-3", "property": "relaxed structure and formation energy", "method": {"name": "r²SCAN+U (U = 1 eV on Pu)", "program": "dft", "known_error": "On 18 oxides and halides of Np and Pu in our tests, each left out of the fit of its elements' energies, it missed measured formation enthalpies by 0.04 eV per atom on average, but, partly against estimated enthalpies, it put some halides 0.05 to 0.27 too low."}, "notes": ["A learned potential took the relaxation's first steps, and DFT finished it. No distortion of lower symmetry was looked for, except any that an order of spins or orbitals brings, so the crystal may be unstable against one.", "The values with spin–orbit coupling rest on a further run, with no atom moved and the spins started along c. All the others leave it out.", "The hull is built from a list of measured and predicted phases of these elements, in the same method. Most of those were relaxed by a learned potential and then loosely by DFT, which in a few left the potential's cell as it was.", "The energies of the metals with a U, and of O₂, F₂ and Cl₂, each have a shift that is fitted to measured formation enthalpies.", "The density takes Pu's mass number as 244.", "The formation energy is relative to fcc Ag, Pu's fitted energy and Cl₂'s fitted energy.", "Our list of phases has no other structure of this formula, so none was compared.", "The moments on plutonium are the spins alone, without the orbital moment, which opposes the spin and is usually as large or larger. The real moments on plutonium, and their order, may be quite different, or they may vanish.", "Plutonium has no stable isotope, so this crystal is radioactive.", "Its gap is called direct or indirect in the zone of the magnetic cell, which is twice as large as the crystal's primitive cell and folds its bands.", "The formation energy isn't corrected for spin–orbit coupling.", "In our tests on NpO₂ and PuO₂, the gap in r²SCAN+U was 0.9 to 1.4 eV too narrow (against the measured gaps in McCleskey et al., J. Appl. Phys. 113, 013515, 2013).", "r²SCAN+U can choose the wrong magnetic order, or give one to a crystal that really has none."], "caution": "Some of these results are doubtful; see the notes after them.", "values": {"formation_energy_eV_per_atom": -1.393, "energy_above_hull_meV_per_atom": 65, "band_gap_eV": 0.57, "gap_is_direct": false, "least_direct_gap_eV": 0.63, "density_g_per_cm3": 4.27, "volume_Å3_per_atom": 27.47, "magnetic_order": "antiferromagnetic", "kind_of_order_is_decided_in_this_method": true, "net_moment_μB_per_formula_unit": 0.0, "band_gap_with_spin_orbit_eV": 0.58, "dimensions_of_bonding": 3, "is_polar": false, "nearest_neighbours_Å": {"Pu–Cl": 2.54, "Ag–Cl": 2.67}, "neighbours": {"Ag": "6 Cl at 2.67 Å [AgCl₆ octahedron]", "Pu": "6 Cl at 2.54 Å [PuCl₆ octahedron]", "Cl": "1 Pu at 2.54 Å and 1 Ag at 2.67 Å"}, "lowest_mixture_of_other_formulas": [{"formula": "PuCl4", "space_group": "I4_1/a", "share_of_atoms": 0.625, "formation_energy_eV_per_atom": -2.027, "structure_is_by_analogy": true}, {"formula": "AgCl2", "space_group": "C2/m", "share_of_atoms": 0.375, "formation_energy_eV_per_atom": -0.508, "structure_is_by_analogy": true}], "energy_above_that_mixture_meV_per_atom": 65}, "structure": {"cell": {"a": 6.508, "c": 17.973}, "sites": [["Ag", "3a", 0, 0, 0], ["Pu", "3b", 0, 0, 0.5], ["Cl", "18f", 0.0051, 0.3213, 0.5819]], "relaxed_in": "r²SCAN+U (U = 1 eV on Pu)", "before_relaxation": {"source": "a calculated one from the Open Quantum Materials Database", "space_group": "R-3", "cell": {"a": 6.606, "c": 17.936}, "sites": [["Ag", "3a", 0, 0, 0], ["Pu", "3b", 0, 0, 0.5], ["Cl", "18f", 0.0127, 0.3204, 0.5817]]}}, "notes_on_the_results": {"notes": ["Through its 6 Cl, Ag shares corners with 6 Pu. Through its 6 Cl, Pu shares corners with 6 Ag.", "Occupations of the f shells' natural orbitals, out of 1 for each spin, with U = 1 eV on Pu: Pu, majority 0.99 × 3, 0.47, 0.42 × 2, 0.00 and minority 0.15 × 2, 0.14, 0.05 × 3, 0.00. These 5f orbitals are found without spin–orbit coupling, which would mix them, so the real states are combinations of them.", "The electrons with a U may settle in several states, and this is the lowest that a search found in this cell.", "Spin–orbit coupling changes the gap by at most a third, and on average narrows the direct gaps by under a third of the least one, so the bands are taken not to be inverted by it."]}, "run_times": {"relaxation_and_ground_state": ["The learned potential PET-OMat, first guess at the structure, which DFT may not use (8 atoms): 11 s on 4 vCPUs (AMD EPYC).", "r²SCAN+U single point, 7 runs (spin-polarised): from 29 s (16 atoms, 16 k-points, light settings) to 1.9 min (8 atoms, 6×6×6 k-mesh) on 4 vCPUs (Intel Xeon), summing to 6.8 min.", "r²SCAN+U single point, 3 runs (16 atoms, spin-polarised): from 23 s to 29 s (both of those: 32 k-points, light settings) on 16 vCPUs (AMD EPYC), summing to 77 s.", "r²SCAN+U search for the lowest filling of the orbitals, 2 runs (16 k-points, spin-polarised, light settings): 53 s (16 atoms) and 2.5 min (8 atoms) on 4 vCPUs (Intel Xeon).", "r²SCAN+U relaxation (8 atoms, 98 k-points, spin-polarised, 7 steps): 36 s on 16 vCPUs (AMD EPYC).", "r²SCAN+U single point with band energies, 3 runs (16 atoms, spin-polarised): from 17 s (32 k-points, bands at 8 k-points) to 49 s (108 k-points, bands at 10 k-points) on 16 vCPUs, summing to 92 s.", "r²SCAN+U+SOC single point with band energies, 2 runs (16 atoms, 32 k-points): 1.7 min (bands at 8 k-points) and 6.3 min (with a search for the band edges over many further k-points) on 16 vCPUs (AMD EPYC).", "Together these used 3.7 vCPU-hours."]}}